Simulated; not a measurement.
{"formula": "CrSnO4", "space_group": "C2/m", "property": "magnetic ordering temperature, exchange couplings and magnons", "method": {"name": "r²SCAN+U (U = 1 eV on Cr) fit to collinear orders' energies, with a classical Monte Carlo", "program": "The DFT code and UppASD 6.0.2", "known_error": "On oxides and fluorides with a U it was mostly too low, and came within a quarter of the measured ordering temperature for 7 of 9 in our first test but only 1 of 11 in a second, where it gave 0.1 to 2 times the measured one, and it was far too high for a ferromagnetic iodide."}, "notes": ["The couplings are from the energies of collinear orders, with the relaxed crystal held. 20 runs were made, in cells of up to 24 atoms. The k-meshes have 75 to 180 points.", "The Curie–Weiss temperature is much rougher than an ordering temperature, and can have the wrong sign where couplings compete.", "A coupling's neighbours are the number of such pairs that an atom of its first site has, on average.", "With the same couplings, quantum spins S would have mean-field and Curie–Weiss temperatures (S + 1)/S times as large as these classical ones.", "With a U the couplings and magnons may still be too strong. Classical spins order too low, which can hide that in the temperature.", "The values leave out spin–orbit coupling.", "The remaining notes are on the crystal's structure and ground state.", "r²SCAN+U can choose the wrong magnetic order, or give one to a crystal that really has none.", "With a U, an order of the d orbitals can distort a crystal far more than it really does."], "values": {"curie_temperature_K": 89, "mean_field_temperature_K": 218, "curie_weiss_temperature_K": 218, "model_keeps_the_order": true, "magnon_bandwidth_meV": 110, "spin_wave_stiffness_meV_Å2": 58, "exchange_stiffness_pJ_per_m": 0.72, "mean_spins_with_what_they_induce_μB": {"Cr": 2.0}, "chief_couplings": [{"pair": "Cr–Cr", "distance_Å": 3.06, "neighbours": 2, "J_meV": 25.3}, {"pair": "Cr–Cr", "distance_Å": 4.61, "neighbours": 4, "J_meV": 1.1}, {"pair": "Cr–Cr", "distance_Å": 5.49, "neighbours": 4, "J_meV": 0.44}, {"pair": "Cr–Cr", "distance_Å": 5.59, "neighbours": 4, "J_meV": 0.18}, {"pair": "Cr–Cr", "distance_Å": 6.13, "neighbours": 2, "J_meV": -0.28}, {"pair": "Cr–Cr", "distance_Å": 6.49, "neighbours": 2, "J_meV": -0.35}]}, "structure": {"cell": {"a": 6.552, "b": 6.492, "c": 3.063, "beta": 91.56}, "sites": [["Cr", "2a", 0, 0, 0], ["Sn", "2d", 0, 0.5, 0.5], ["O", "4g", 0, 0.2942, 0], ["O", "4i", 0.1825, 0, 0.4882]], "relaxed_in": "r²SCAN+U (U = 1 eV on Cr)", "starting_structure": "a calculated one, made by putting other elements into a structure from the Materials Project or the Crystallography Open Database and relaxing it with the learned potential PET-OMat"}, "ground_state": {"method": "r²SCAN+U", "program": "dft", "energy_above_hull_meV_per_atom": 80, "magnetic_order": "ferromagnetic"}, "notes_on_the_results": {"notes": ["They are fitted to E = −Σ J e·e over pairs of unit vectors, so a positive J favours parallel spins. There are 7 couplings, out to 6.6 Å, which take in those of longer bonds. Of the couplings, 1 is too small to tell from none, and taken as none. The fit misses the energies by 0.16 meV per spin, where those energies span 55 meV per spin.", "All of one atom's couplings add up to: Cr +56.4 meV.", "In the model this order is stable against every small turn, so no spiral, canting or other order lies lower.", "The magnons are from linear spin-wave theory without anisotropy. Their stiffness is the geometric mean of three principal values that run from 22 to 240 meV Å².", "The remaining notes are on the crystal's structure and ground state.", "The crystal's relaxation began in space group Cmmm with 6 atoms in the primitive cell, and didn't keep that symmetry.", "Another structure of this formula, one from Alexandria in space group P2_1/c, lies 11 meV per atom below the crystal.", "In our tests on oxides of tetravalent or pentavalent Cr, so narrow a gap in r²SCAN with a U was typically a quarter of HSE06's. So it may be several times too narrow, though the only one that we could set against measurement was too wide."]}, "run_times": {"this_property": ["r²SCAN+U single point, 14 runs (spin-polarised): from 9 s (12 atoms, 140 k-points) to 25 s (24 atoms, 80 k-points) on 16 vCPUs (AMD EPYC), summing to 3.6 min.", "r²SCAN+U single point, 6 runs (12 atoms, spin-polarised): from 19 s (150 k-points) to 24 s (180 k-points) on 4 vCPUs (AMD EPYC), summing to 2.1 min.", "UppASD, classical Heisenberg Monte Carlo temperature scan with the model's ground state and spin waves (1 spin and 9 couplings per cell, supercells of some thousands of spins): 30 s on 16 vCPUs (Intel Xeon).", "Together these used 75 vCPU-minutes."]}}